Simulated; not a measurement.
{"formula": "In5I5Cl", "space_group": "C2/m", "property": "relaxed structure and formation energy", "method": {"name": "r²SCAN+rVV10", "program": "our DFT code"}, "notes": ["A learned potential took the relaxation's first steps, and DFT finished it. No distortion of lower symmetry was looked for, except any that an order of spins or orbitals brings, so the crystal may be unstable against one.", "The values with spin–orbit coupling rest on a further run, with no atom moved. All the others leave it out. In our tests on six compounds, our DFT code and VASP differed by 0.01 eV per atom on average in the coupling's effect on the formation energy.", "The hull is built from a list of measured and predicted phases of these elements, in the same method. Most of those were relaxed by a learned potential and then loosely by DFT, which in a few left the potential's cell as it was.", "The states at the Fermi level are averaged over about 0.1 eV.", "A label such as In1 counts that element's sites, in the structure's order.", "The formation energy is relative to fcc In, solid I₂ and Cl₂ molecules.", "Our list of phases has no other structure of this formula, so none was compared."], "values": {"formation_energy_eV_per_atom": -0.536, "energy_above_hull_meV_per_atom": 106, "cohesive_energy_eV_per_atom": 2.52, "band_gap_eV": 0.0, "states_at_fermi_level_per_eV_per_atom": 0.25, "unenhanced_sommerfeld_coefficient_mJ_per_K2_per_mol_of_atoms": 0.6, "density_g_per_cm3": 4.88, "volume_Å3_per_atom": 38.45, "magnetic_order": "none", "formation_energy_with_spin_orbit_eV_per_atom": -0.524, "band_gap_with_spin_orbit_eV": 0.0, "states_at_fermi_level_with_spin_orbit_per_eV_per_atom": 0.26, "dimensions_of_bonding": 3, "is_polar": false, "nearest_neighbours_Å": {"In–Cl": 3.14, "In–I": 3.2}, "neighbours": {"In1": "2 Cl at 3.24 Å and 4 I (2 at 3.35 and 2 at 3.39 Å)", "In2 and In3": "1 Cl at 3.14 to 3.15 Å and 5 I at 3.20 to 3.42 Å [InClI₅ octahedron, angles 86 to 94°]", "I1": "4 In (2 at 3.20 and 2 at 3.22 Å)", "I2 and I3": "5 In at 3.25 to 3.42 Å", "Cl": "6 In (2 at 3.14, 2 at 3.15 and 2 at 3.24 Å)"}, "lowest_mixture_of_other_formulas": [{"formula": "InI", "space_group": "Cmcm", "share_of_atoms": 0.727, "formation_energy_eV_per_atom": -0.522, "structure_is_from": "the Materials Project"}, {"formula": "In2I3", "space_group": "P2_12_12_1", "share_of_atoms": 0.151, "formation_energy_eV_per_atom": -0.566, "structure_is_by_analogy": true}, {"formula": "InCl3", "space_group": "C2/m", "share_of_atoms": 0.121, "formation_energy_eV_per_atom": -1.461, "structure_is_by_analogy": true}], "energy_above_that_mixture_meV_per_atom": 106}, "structure": {"cell": {"a": 14.849, "b": 6.487, "c": 9.253, "beta": 108.34}, "sites": [["In", "2a", 0, 0, 0], ["In", "4i", 0.3449, 0, 0.6766], ["In", "4i", 0.3464, 0, 0.1676], ["I", "2d", 0, 0.5, 0.5], ["I", "4i", 0.1673, 0, 0.8273], ["I", "4i", 0.1759, 0, 0.3393], ["Cl", "2b", 0, 0.5, 0]], "relaxed_in": "r²SCAN+rVV10", "before_relaxation": {"source": "a calculated one from the Alexandria database", "space_group": "C2/m", "cell": {"a": 15.214, "b": 6.618, "c": 9.524, "beta": 108.52}, "sites": [["In", "2a", 0, 0, 0], ["In", "4i", 0.3428, 0, 0.6737], ["In", "4i", 0.3488, 0, 0.1712], ["I", "2d", 0, 0.5, 0.5], ["I", "4i", 0.1715, 0, 0.839], ["I", "4i", 0.1797, 0, 0.3337], ["Cl", "2b", 0, 0.5, 0]]}}, "notes_on_the_results": {"notes": ["Through its 4 I and 2 Cl, In1 shares edges with 10 In, and corners with 6 In (In–Cl/I–In 176 to 180°). Through its 5 I and 1 Cl, In2 shares edges with 9 In, and corners with 6 In (In–Cl/I–In 170 to 180°). Through its 5 I and 1 Cl, In3 shares edges with 10 In, and corners with 4 In (In–Cl/I–In 172 to 180°).", "No moments survive from a start with parallel spins.", "Its Fermi level lies about 0.7 eV below a gap of about 0.8 eV, with 1 hole between them for every 11 atoms."], "on_the_method": {"known_error": "On compounds with a large volume per atom in our tests, it missed measured formation enthalpies by 0.06 eV per atom and volumes by 1.7% on average. Its competing phases and elements may have used any of our builds. Put on one zero, their energies agreed within 0.13 meV per atom in nine of ten, but about one magnetic run in fifty ended in another state."}}, "run_times": {"relaxation_and_ground_state": ["The learned potential PET-MAD, first guess at the structure, which DFT may not use (11 atoms): 9 s on 4 vCPUs (AMD EPYC).", "Our DFT code, r²SCAN+rVV10 single point, 2 runs (11 atoms): 8 s (50 k-points, light settings) and 20 s (30 k-points, spin-polarised) on 4 vCPUs.", "Our DFT code, r²SCAN+rVV10 single point (11 atoms, 50 k-points, spin-polarised, light settings): 4 s on 16 vCPUs (AMD EPYC).", "Our DFT code, r²SCAN+rVV10 relaxation, 2 runs (11 atoms): 46 s (240 k-points, 4 steps) and 49 s (108 k-points, 7 steps) on 16 vCPUs (Intel Xeon).", "Our DFT code, r²SCAN+rVV10 single point with band energies (11 atoms, 120 k-points, bands at 154 k-points): 24 s on 16 vCPUs (Intel Xeon).", "Our DFT code, r²SCAN+rVV10 single point with density of states (11 atoms, 50 k-points, 400-point k-mesh for the density of states): 19 s on 16 vCPUs (Intel Xeon).", "Our DFT code, r²SCAN+rVV10+SOC single point with density of states (11 atoms, 50 k-points, 400-point k-mesh for the density of states): 28 s on 16 vCPUs (AMD EPYC).", "Together these used 48 vCPU-minutes."]}}